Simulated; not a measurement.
{"step": "CHOH* → COH* + H*", "face": "W(110)", "about": "Part of a network of reactions for the thermal atomic layer deposition of W on itself. The slab was cut from the crystal at rev-vdW-DF2's lattice (a = 3.172 Å), and is 6.7 Å thick, with its lowest 50% of atoms held. In rev-vdW-DF2's tests of this slab with Cl, CO and an adatom, a finer k-mesh than the energies' moved an energy of adsorption by up to 0.04 eV (2.1%), a wider cell (where the site was the same) by 0.010 eV (0.5%), and more held layers by 0.02 eV (0.8%), where the percentages are of those energies' mean size.", "method": "Plane-wave PAW DFT in our DFT code. rev-vdW-DF2 made the structures and vibrations, from starts that learned potentials proposed, and r²SCAN+rVV10, optB88-vdW and RPBE are single points on those structures. optB88-vdW is close kin to rev-vdW-DF2, so their agreement shows little, and RPBE has no dispersion, so it binds large fragments too weakly. A star marks what is adsorbed. Each fragment is alone in its cell on a clean face, where a film that grows is crowded and rough. Energies are electronic, with no zero-point energy unless they say so. The slab is W64, with its lowest 32 atoms held, in a cell of 1.14 nm² by 22.5 Å, with a dipole correction. Its k-mesh is 3×3 for structures and 3×3 for energies, which are extrapolated from a Gaussian smearing of 0.2 eV. Each energy had a search for lower electronic states. rev-vdW-DF2's also tested for a magnet, and the other methods have spin only where it found one. Wavenumbers are with the slab held still, so by the reduced mass the stretch of a bond to one of its atoms is too low, by up to about half where that atom is much the lighter. Reactants and products are each at their lowest found, and apart, from runs that aren't among those timed here. Atoms count as bonded within 1.22 times the sum of their covalent radii plus 0.1 Å, and hollows of different stacking aren't told apart.", "search": "The learned potential PET-MAD began 18 scans and 40 guesses with the bonds half made, and refined the lowest, which it also tried at 24 other places. Another learned potential climbed from 32 copies of the lowest tops. DFT tried 3 of the lowest paths, and a lower one may exist. Moves between sites and conformers are taken to be faster than the step. One calculator jumped between all these structures, which is the likely cause of any warning on its trajectory's energy.", "known_errors": ["Against 15 barriers of small molecules on Ru, Rh, Ir and NiAl, derived from measurements (three are those of functionals that match molecular beams, one of them RPBE), the mean absolute error was 0.41 eV (46% of the mean size) in rev-vdW-DF2, 0.50 (55%) in r²SCAN+rVV10, 0.35 (39%) in optB88-vdW and 0.16 (18%) in RPBE. On average rev-vdW-DF2 put the 7 from the gas 0.56 eV (77%) too low, the 5 splittings on the surface 0.29 eV (31%) too low and the 3 recombinations 0.28 eV (22%) too high. In rev-vdW-DF2, 29 differences between them of over 0.2 eV (0.87 on average) were 58% off, and 86% had the right sign. So rev-vdW-DF2 missed our pass mark (0.2 eV and 25%, with differences under 50% off and 85% right in sign). RPBE met it. Trends between faces are barely tested. No measured case had a halogen, a precursor or a large ligand, or was on Mo or a silicide.", "A random 162 steps were searched again on PET-MAD alone, about three times as hard and from another seed. In rev-vdW-DF2 its top was over 0.1 eV lower (about 14% of a typical barrier) in 24, and that much higher in 11. Only 10 of the lower ones were converged saddles that lead to the products, and those were at most 0.5 eV lower.", "As a test of the program alone, VASP made r²SCAN+rVV10 single points on the same structures for 1099 steps of smaller fragments without spin. Its barriers differed from our DFT code's by a mean 0.004 eV (0.6% of their mean size), and by at most 0.03."], "outcome": "The top is a saddle that was converged on DFT's forces, with a negative curvature along its mode. DFT relaxations from its two sides gave the structures before and after it. Those could stop at 0.05 eV/Å, so either may be a shelf and no true minimum.", "top_above_the_reactants_eV": {"rev-vdW-DF2": 0.2, "r²SCAN+rVV10": 0.15, "optB88-vdW": 0.24, "RPBE": 0.07, "range": "0.17 eV, 103% of their mean size (0.09 eV without RPBE)"}, "reaction_energy_eV": {"rev-vdW-DF2": -0.87, "r²SCAN+rVV10": -1.01, "optB88-vdW": -0.83, "RPBE": -1.0, "range": "0.18 eV, 19% of their mean size (0.18 eV without RPBE)", "signs": "agree"}, "rates": {"about": "By transition-state theory, at kT/h over the highest in free energy of the top and the two sides, with no tunnelling, diffusion or count of equivalent paths. Where two fragments meet, a constant is per site, and is to be multiplied by both coverages. The adsorbate's atoms vibrate harmonically on a rigid slab, with imaginary modes and those under 50 cm⁻¹ raised to that, which understates the entropy of what is loosely bound.", "°C": [200, 300, 400], "forward": {"rev-vdW-DF2_zero_point_change_to_the_top_eV": -0.08, "rev-vdW-DF2_prefactor_over_the_top_at_300_°C_per_s": "7.7e+12", "log10_rate_constant_per_s": {"rev-vdW-DF2": [11.6, 11.9, 12.1], "r²SCAN+rVV10": [12.1, 12.2, 12.4], "optB88-vdW": [11.1, 11.5, 11.7], "RPBE": [13.0, 13.0, 13.0], "range": [1.9, 1.5, 1.3], "range_without_RPBE": [1.0, 0.7, 0.7]}}, "backward": {"rev-vdW-DF2_zero_point_change_to_the_top_eV": 0.0, "rev-vdW-DF2_prefactor_over_the_top_at_300_°C_per_s": "4.7e+12", "log10_rate_constant_per_s": {"rev-vdW-DF2": [1.3, 3.3, 4.7], "r²SCAN+rVV10": [0.3, 2.5, 4.0], "optB88-vdW": [1.2, 3.2, 4.7], "RPBE": [1.2, 3.3, 4.7], "range": [1.0, 0.8, 0.7], "range_without_RPBE": [1.0, 0.8, 0.7]}}}, "in_rev-vdW-DF2": {"apart": {"CHOH*": "C to 3 W; O to 1 W", "COH*": "C to 4 W", "H*": "H to 3 W"}, "along_the_path": {"before": {"eV_against_the_top_on_the_structures_mesh": -0.03, "parting_C1–H2_Å": 1.2, "bonded": "C to 3 W; H to 1 W"}, "top": {"eV_against_the_top_on_the_structures_mesh": 0.0, "parting_C1–H2_Å": 1.32, "bonded": "C to 3 W; H to 1 W"}, "after": {"eV_against_the_top_on_the_structures_mesh": -0.9, "parting_C1–H2_Å": 2.54, "bonded": "C to 3 W; H to 2 W"}}, "at_the_top": {"bonds_to_the_slab_Å": {"C1–W(s)": [2.14, 2.2, 2.42], "H2–W(s)": [1.87]}, "own_bonds_Å": {"C1–H2": 1.32, "C1–O3": 1.38, "O3–H4": 0.98}, "bader_charge_e": -0.83, "bader_charges_e": {"C1": -0.23, "H2": -0.12, "O3": -1.04, "H4": 0.56}, "work_function_eV": {"clean": 5.02, "with_it": 4.88}, "d_band_centre_of_the_bonded_atoms_when_clean_eV": 0.0, "largest_move_of_a_slab_atom_Å": 0.06, "wavenumbers_cm-1": "150i 114 243 286 341 409 613 907 1050 1213 1621 3574", "structure_Å": "C1 0.00 0.00 1.45; H2 0.27 -1.29 1.56; O3 -0.21 0.26 2.80; H4 0.24 1.11 3.01; W(s) -0.77 -1.49 0.02; W(s) -1.64 1.09 0.05; W(s) 1.12 1.13 0.03"}}, "run_times": ["a search for a fragment's poses with the learned potential PET-MAD (68 atoms): 95 s on 16 vCPUs (AMD EPYC).", "a search for a step's saddles with the learned potential PET-MAD (68 atoms): 483 s on 16 vCPUs (AMD EPYC).", "rev-vdW-DF2 search for a saddle and its ends in our DFT code, with the learned potential PET-MAD choosing the steps, 2 runs (68 atoms): 812 to 933 s each on 16 vCPUs (AMD EPYC).", "rev-vdW-DF2 relaxation of a slab in our DFT code (64 atoms): 78 s on 16 vCPUs (Intel Xeon).", "rev-vdW-DF2 single point on a slab in our DFT code, with a search for lower electronic states, 3 runs (64 to 68 atoms): 35 to 550 s each on 16 vCPUs (AMD EPYC, Intel Xeon).", "r²SCAN+rVV10 single point on a slab in our DFT code, with a search for lower electronic states, 2 runs (64 to 68 atoms): 125 to 196 s each on 16 vCPUs (AMD EPYC, Intel Xeon).", "optB88-vdW single point on a slab in our DFT code, with a search for lower electronic states, 2 runs (64 to 68 atoms): 58 to 75 s each on 16 vCPUs (AMD EPYC).", "RPBE single point on a slab in our DFT code, with a search for lower electronic states, 2 runs (64 to 68 atoms): 36 to 53 s each on 16 vCPUs (AMD EPYC, Intel Xeon).", "searches for saddles and their ends with a learned potential, and not DFT (68 atoms): 23 s on one shared H100.", "rev-vdW-DF2 force constants of an adsorbate by finite differences in our DFT code (68 atoms): 1,900 s on 16 vCPUs (Intel Xeon)."]}